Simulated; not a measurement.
{"formula": "ThSn3", "space_group": "Pm-3m", "property": "relaxed structure and formation energy", "method": {"name": "r²SCAN", "program": "our DFT code", "known_error": "On alloys and other crystals with few anions or none in our tests, it missed measured formation enthalpies by 0.05 eV per atom and volumes by 1.5% on average. Its competing phases and elements may have used one too. Put on one zero, their energies agreed within 0.13 meV per atom in nine of ten, but about one magnetic run in fifty ended in another state."}, "notes": ["A learned potential took the relaxation's first steps, and DFT finished it. No distortion of lower symmetry was looked for, except any that an order of spins or orbitals brings, so the crystal may be unstable against one.", "The values with spin–orbit coupling rest on a further run, with no atom moved. All the others leave it out. In our tests on ThN and ThTe, the coupling raised the formation energy by 0.01 eV per atom in our DFT code, but by 0.06 and 0.03 in VASP.", "The hull is built from a list of measured and predicted phases of these elements, in the same method. Most of those were relaxed by a learned potential and then loosely by DFT, which in a few left the potential's cell as it was.", "In our tests the cohesive energies of Th to Cm missed by up to 1 eV per atom.", "The states at the Fermi level are averaged over about 0.1 eV.", "The formation energy is relative to fcc Th and grey Sn.", "Our list of phases has no other structure of this formula, so none was compared.", "r²SCAN puts grey tin, the reference for Sn, about 0.1 eV per atom too far below white tin, the metal (against the real difference in Mehl et al., arXiv:2010.07168). So a metal's formation energy can be about 0.1 eV too high for each Sn atom, as our fit to measured intermetallics also finds, with a wide scatter. That changes its energy above the hull only where elemental Sn is a competing phase.", "Thorium has no stable isotope, so this crystal is radioactive."], "structure": {"cell": {"a": 4.744}, "sites": [["Th", "1a", 0, 0, 0], ["Sn", "3c", 0, 0.5, 0.5]], "relaxed_in": "r²SCAN", "before_relaxation": {"source": "a measured one from the Crystallography Open Database", "space_group": "Pm-3m", "cell": {"a": 4.721}, "sites": [["Th", "1a", 0, 0, 0], ["Sn", "3c", 0, 0.5, 0.5]]}}, "values": {"formation_energy_eV_per_atom": -0.419, "energy_above_hull_meV_per_atom": 18, "cohesive_energy_eV_per_atom": 4.35, "band_gap_eV": 0.0, "states_at_fermi_level_per_eV_per_atom": 0.69, "unenhanced_sommerfeld_coefficient_mJ_per_K2_per_mol_of_atoms": 1.62, "density_g_per_cm3": 9.15, "volume_Å3_per_atom": 26.69, "magnetic_order": "none", "formation_energy_with_spin_orbit_eV_per_atom": -0.414, "band_gap_with_spin_orbit_eV": 0.0, "states_at_fermi_level_with_spin_orbit_per_eV_per_atom": 0.7, "dimensions_of_bonding": 3, "is_polar": false, "nearest_neighbours_Å": {"Th–Sn": 3.35}, "neighbours": {"Th": "12 Sn at 3.35 Å [cuboctahedron]", "Sn": "4 Th at 3.35 Å and 8 Sn at 3.35 Å [cuboctahedron]"}, "lowest_mixture_of_other_formulas": [{"formula": "ThSn2", "space_group": "Cmcm", "share_of_atoms": 0.75, "formation_energy_eV_per_atom": -0.583, "structure_is_from": "the Materials Project"}, {"formula": "Sn", "share_of_atoms": 0.25}], "energy_above_that_mixture_meV_per_atom": 18}, "measured": ["Measured at an unlisted temperature: a = 4.721 Å (Harris and Raynor, Journal of the Less-Common Metals 9, 7, 1965; COD 1527483). The relaxed volume is 1.5% larger.", "Measured: band gap 0 eV (L1_2, a metal, no gap).", "Measured: density 9.3 g/cm³ (L12, 298 K, X-ray powder diffraction).", "Measured: volume 26.31 Å³/atom (diffraction)."], "notes_on_the_results": {"notes": ["The relaxed crystal is itself among the listed phases, one from the Materials Project, and the Materials Project or the COD lists a sample in its space group.", "No lower state came from starting with parallel or opposed spins."]}, "run_times": {"relaxation_and_ground_state": ["Our DFT code, r²SCAN single point, 8 runs: from 5 s (4 atoms, 5×5×5 k-mesh, spin-polarised) to 16 s (8 atoms, 216 k-points, spin-polarised, light settings) on 4 vCPUs (AMD EPYC), summing to 80 s.", "Our DFT code, r²SCAN relaxation, 2 runs (4 atoms, 4 steps): 13 s (500 k-points) and 17 s (2,048 k-points) on 4 vCPUs (AMD EPYC).", "Our DFT code, r²SCAN single point with band energies (4 atoms, 500 k-points, bands at 85 k-points): 14 s on 4 vCPUs (AMD EPYC).", "Our DFT code, r²SCAN single point with density of states (4 atoms, 1,372 k-points): 9 s on 4 vCPUs (AMD EPYC).", "Our DFT code, r²SCAN+SOC single point with density of states (4 atoms, 1,372 k-points): 9 s on 16 vCPUs (AMD EPYC).", "Together these used 11 vCPU-minutes."]}}